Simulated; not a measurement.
{"formula": "PdAu2Te4", "space_group": "Imma", "property": "electric field gradients and quadrupole couplings", "method": {"name": "r²SCAN+rVV10", "program": "our DFT code", "known_error": "These runs use's own PAW data, which differ from the ground state's."}, "notes": ["The gradients are for atoms at rest. Vzz is the tensor's principal value of largest size. A coupling is the size of eQVzz/h, for the isotope's tabulated quadrupole moment Q (Stone, IAEA, INDC(NDS)-0833, 2021). A site's number counts its element's sites in the structure's order.", "Spin–orbit coupling is left out, which can move the gradients at and beside Au and Te. In our tests it moved some heavy elements' by next to nothing, and Bi's in Bi₂Se₃ by over half."], "caution": "Some of these results are doubtful; see the notes after them.", "structure": {"cell": {"a": 7.676, "b": 7.853, "c": 12.616}, "sites": [["Pd", "4a", 0, 0, 0], ["Au", "4c", 0.25, 0.25, 0.25], ["Au", "4e", 0, 0.25, 0.6507], ["Te", "8h", 0, 0.0162, 0.212], ["Te", "8i", 0.2444, 0.25, -0.0028]], "relaxed_in": "r²SCAN+rVV10", "starting_structure": "a calculated one from the Alexandria database"}, "values": {"sites": {"Pd": {"Vzz_1e21_V_per_m2": -2.59, "asymmetry": 0.3, "isotope": "105Pd", "quadrupole_coupling_size_MHz": 41.4, "highest_NQR_line_MHz": 12.2}, "Au1": {"Vzz_1e21_V_per_m2": 12.5, "asymmetry": 0.36, "Vzz_axis": "at 82° to its shortest bond (to Te)", "isotope": "197Au", "quadrupole_coupling_size_MHz": 166, "highest_NQR_line_MHz": 84.5}, "Au2": {"Vzz_1e21_V_per_m2": 7.43, "asymmetry": 0.14, "Vzz_axis": "along b", "isotope": "197Au", "quadrupole_coupling_size_MHz": 98.2, "highest_NQR_line_MHz": 49.3}, "Te1": {"Vzz_1e21_V_per_m2": 10.4, "asymmetry": 0.17}, "Te2": {"Vzz_1e21_V_per_m2": -27.6, "asymmetry": 0.36}}}, "ground_state": {"method": "r²SCAN+rVV10", "program": "our DFT code", "energy_above_hull_meV_per_atom": 108, "magnetic_order": "none"}, "notes_on_the_results": {"notes": ["By Löwdin's projections in our DFT code, Au1's d orbitals hold 9.58 electrons, and dxy + dx²−y² − (dxz + dyz)/2 − dz² is −0.22, with z along the axis of Vzz; Au2's d orbitals hold 9.70 electrons, and dxy + dx²−y² − (dxz + dyz)/2 − dz² is −0.01, with z along the axis of Vzz. These counts move charge from anions to cations, so they compare only between sites with like neighbours, and to about 0.03 electron. A positive imbalance makes Vzz more positive, but uneven p orbitals, which aren't counted, often outweigh it.", "The gradient at Pd is what is left of large parts that cancel. In our repeats of gradients over 0.3 × 10²¹ V/m² that passed our other checks, our DFT code's and VASP's sizes differed by over a quarter at 3 of 36 sites of Pd.", "The gradient at Au1 and Au2 is less sure than the known error says. Those of linear gold(I) were 11 to 38% too small, and those of square-planar gold(III) up to 1.9 mm/s off, most of all where the measured one is near zero.", "At Pd, Te1 and Te2, a coarser mesh of k-points may change the gradient by up to a quarter, or by 0.04 × 10²¹ V/m² where it is small."]}, "run_times": {"this_property": ["Our DFT code, r²SCAN+rVV10 single point with electric field gradients (14 atoms, 576 k-points): 3.6 min on 4 vCPUs (Intel Xeon).", "Our DFT code, r²SCAN+rVV10 single point with electric field gradients on a coarser k-mesh as a check (14 atoms, 245 k-points): 75 s on 4 vCPUs (Intel Xeon).", "Our DFT code, r²SCAN+rVV10 single point (14 atoms, 245 k-points): 39 s on 16 vCPUs (Intel Xeon).", "Together these used 30 vCPU-minutes."]}}